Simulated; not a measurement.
{"formula": "MgNbF6", "space_group": "C2/m", "property": "dielectric response", "method": {"name": "r²SCAN finite displacements for the vibrations and the Born charges, by forces and Berry phases, and HSE06 perturbation theory for the electronic permittivity, at 0 K, in its magnetic order", "program": "dft", "known_error": "In our tests of this method on magnetic insulators in which HSE06 gave a value, most of them with a U, the electronic permittivity was typically 5% from the measured one (12 crystals, whose mean errors reached 10%), and the static one typically 7% (15, many measured at room temperature, whose mean errors reached 21%), but no tested crystal had a moment on a 4d or 5d metal."}, "notes": ["Perturbation theory here doesn't take r²SCAN with spin, so the electronic permittivity is HSE06's, on the same structure.", "The indices and the reflectance, at normal incidence, hold well below the gap and above the vibrations, and the polarisability is by Clausius and Mossotti's relation. A single permittivity is a mean over directions, and the single index and the reflectance follow from the mean electronic permittivity. The principal indices are listed lowest first, and the birefringence is their spread.", "Tensors have x along a and y in the plane of a and b, and a Born tensor is that of the atom at its site's listed position, with a row for each direction of the field. An element's sites are numbered in the structure's order.", "The listed frequencies are harmonic, at Γ and transverse, with each degenerate set given once. Stability away from Γ wasn't calculated.", "The remaining notes are on the crystal's structure and ground state.", "r²SCAN can choose the wrong magnetic order, or give one to a crystal that really has none."], "caution": "Some of these results are doubtful; see the notes after them.", "values": {"static_permittivity": 5.54, "electronic_permittivity": 2.05, "ionic_permittivity": 3.48, "refractive_index": 1.43, "principal_refractive_indices": [1.428, 1.435, 1.438], "birefringence": 0.01, "reflectance_below_the_gap": 0.032, "electronic_polarisability_Å3_per_formula_unit": 7.18, "static_permittivity_tensor": [[5.2, 0, -0.45], [0, 5.91, 0], [-0.45, 0, 5.5]], "electronic_permittivity_tensor": [[2.04, 0, 0], [0, 2.07, 0], [0, 0, 2.06]], "born_charges_e": [{"site": "Mg", "mean": 2.42, "tensor": [[2.38, 0, -0.23], [0, 2.49, 0], [0.26, 0, 2.39]]}, {"site": "Nb", "mean": 4.32, "tensor": [[4.03, 0, 0.1], [0, 4.53, 0], [-0.14, 0, 4.41]]}, {"site": "F1", "mean": -1.12, "tensor": [[-1.34, 0, -0.73], [0, -0.67, 0], [-0.74, 0, -1.33]]}, {"site": "F2", "mean": -1.13, "tensor": [[-0.93, 0.56, 0.4], [0.51, -1.42, -0.54], [0.34, -0.55, -1.04]]}], "infrared_active_frequencies_cm-1": [143, 147, 176, 210, 229, 245, 368, 375, 399, 521, 540, 554], "permittivity_that_each_adds": [0.4, 0.23, 0.13, 0.5, 0.47, 0.39, 0.16, 0.12, 0.09, 0.33, 0.33, 0.33], "other_optical_frequencies_cm-1": [17, 86, 136, 220, 258, 259, 293, 419, 657], "highest_polar_longitudinal_frequency_cm-1": 696}, "structure": {"cell": {"a": 9.07, "b": 5.698, "c": 5.331, "beta": 122.88}, "sites": [["Mg", "2a", 0, 0, 0], ["Nb", "2d", 0, 0.5, 0.5], ["F", "4i", 0.252, 0, 0.1492], ["F", "8j", 0.0427, 0.2465, 0.2945]], "relaxed_in": "r²SCAN", "starting_structure": "a calculated one, made by putting other elements into a structure from the Materials Project or the Crystallography Open Database and relaxing it with the learned potential PET-OMat"}, "ground_state": {"method": "r²SCAN", "program": "dft", "energy_above_hull_meV_per_atom": 11, "magnetic_order": "ferromagnetic", "kind_of_order_is_decided_in_this_method": false}, "notes_on_the_results": {"notes": ["Of the 3.48 that the ions add to the mean permittivity, 0.50 comes from the vibration at 210 cm⁻¹ (kinetic energy 62% F and 30% Nb), 0.47 from that at 229 cm⁻¹ (75% F and 20% Nb) and 0.40 from that at 143 cm⁻¹ (91% F). The polar vibrations' mean frequency, weighted by what each adds and taken over inverse squares, is 227 cm⁻¹.", "The lowest optical vibration's kinetic energy is 100% F, and the highest one's 100% F.", "The lowest frequency is too near zero to tell whether the crystal would distort, since for such a vibration a real one under 20 cm⁻¹ can't be told from an imaginary one.", "Where the gap without exact exchange is narrow or closed, as it is here, HSE06's electronic permittivity can be far off.", "Whether it has a gap depends on its magnetic state, since it is a metal in at least one other that was tried.", "The structure's symmetry forbids piezoelectricity.", "For comparison, the crystal was relaxed again and calculated wholly in PBEsol, with a U of 3.5 eV on Nb. Its volume there is 4.0% larger. Its gap on the k-mesh is then 1.99 eV. That gives a mean electronic permittivity of 2.13 and a static one of 5.63, with the lowest vibration at 30 cm⁻¹. That relaxation, and any run in PBEsol with phonons or Berry phases, count in this record's times, but not in its values.", "The remaining notes are on the crystal's structure and ground state.", "The crystal's relaxation began in space group Fm-3m with 8 atoms in the primitive cell, and didn't keep that symmetry.", "The magnetic order is undecided, since the lowest states are too close to rank with confidence.", "Without a U, the gap in r²SCAN of a compound with moments on an open d shell can be several times too narrow."]}, "run_times": {"this_property": ["r²SCAN finite-difference Γ-point phonons with their ground state (8 atoms, 192 k-points, spin-polarised): 94 s on 16 vCPUs (AMD EPYC).", "r²SCAN single point with Berry-phase polarisation, 15 runs (8 atoms, 7×7×7 k-mesh, spin-polarised): 9 to 20 s each on 16 vCPUs (AMD EPYC), summing to 4.1 min.", "HSE06 single point (8 atoms, 4×4×4 k-mesh, spin-polarised): 22 s on 16 vCPUs (AMD EPYC).", "HSE06 DFPT permittivity and Born charges with their ground state (8 atoms, 4×4×4 k-mesh, further k-points of its own for the field's response, spin-polarised): 3.5 min on 16 vCPUs (AMD EPYC).", "PBEsol+U single point, 3 runs (spin-polarised): from 15 s (8 atoms, 7×7×7 k-mesh) to 40 s (32 atoms, 24 k-points) on 4 vCPUs (Intel Xeon), summing to 84 s.", "PBEsol+U single point (32 atoms, 96 k-points, spin-polarised): 31 s on 16 vCPUs (AMD EPYC).", "PBEsol+U search for the lowest filling of the orbitals (32 atoms, 9 k-points, spin-polarised, light settings): 2.6 min on 4 vCPUs (Intel Xeon 6975P-C).", "PBEsol+U relaxation (32 atoms, 24 k-points, spin-polarised, 11 steps): 1.8 min on 4 vCPUs (Intel Xeon 6975P-C).", "PBEsol+U single point with band energies, 2 runs (8 atoms, 7×7×7 k-mesh, spin-polarised): 23 s (bands at 44 k-points) and 25 s (bands at 141 k-points) on 4 vCPUs (Intel Xeon).", "PBEsol+U DFPT Γ-point phonons, permittivity and Born charges with their ground state (8 atoms, 5×5×5 k-mesh, further k-points of its own for the field's response, spin-polarised): 43 s on 16 vCPUs (AMD EPYC).", "Together these used 3.3 vCPU-hours."]}}